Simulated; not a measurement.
{"formula": "ZnAl7", "space_group": "Fm-3m", "property": "relaxed structure and formation energy", "method": {"name": "r²SCAN", "program": "dft", "known_error": "On alloys and other crystals with few anions or none in our tests, it missed measured formation enthalpies by 0.05 eV per atom and volumes by 1.5% on average. Its competing phases and elements may have used any of our builds. Put on one zero, their energies agreed within 0.13 meV per atom in nine of ten, but about one magnetic run in fifty ended in another state."}, "notes": ["A learned potential took the relaxation's first steps, and DFT finished it. No distortion of lower symmetry was looked for, except any that an order of spins or orbitals brings, so the crystal may be unstable against one.", "The hull is built from a list of measured and predicted phases of these elements, in the same method. Most of those were relaxed by a learned potential and then loosely by DFT, which in a few left the potential's cell as it was.", "The states at the Fermi level are averaged over about 0.1 eV.", "A label such as Al1 counts that element's sites, in the structure's order.", "The formation energy is relative to hcp Zn and fcc Al.", "Our list of phases has no other structure of this formula, so none was compared."], "values": {"formation_energy_eV_per_atom": 0.02, "energy_above_hull_meV_per_atom": 20, "cohesive_energy_eV_per_atom": 3.31, "band_gap_eV": 0.0, "states_at_fermi_level_per_eV_per_atom": 0.28, "unenhanced_sommerfeld_coefficient_mJ_per_K2_per_mol_of_atoms": 0.67, "density_g_per_cm3": 3.35, "volume_Å3_per_atom": 15.75, "magnetic_order": "none", "dimensions_of_bonding": 3, "is_polar": false, "nearest_neighbours_Å": {"Al–Al": 2.81, "Zn–Al": 2.81}, "neighbours": {"Zn": "12 Al at 2.81 Å [cuboctahedron]", "Al1": "12 Al at 2.81 Å [cuboctahedron]", "Al2": "2 Zn at 2.81 Å and 10 Al at 2.81 Å [cuboctahedron]"}, "lowest_mixture_of_other_formulas": [{"formula": "Al", "share_of_atoms": 0.875}, {"formula": "Zn", "share_of_atoms": 0.125}], "energy_above_that_mixture_meV_per_atom": 20}, "structure": {"cell": {"a": 7.958}, "sites": [["Zn", "4a", 0, 0, 0], ["Al", "4b", 0.5, 0.5, 0.5], ["Al", "24d", 0, 0.25, 0.25]], "relaxed_in": "r²SCAN", "before_relaxation": {"source": "a calculated one from the Alexandria database", "space_group": "Fm-3m", "cell": {"a": 8.062}, "sites": [["Zn", "4a", 0, 0, 0], ["Al", "4b", 0.5, 0.5, 0.5], ["Al", "24d", 0, 0.25, 0.25]]}}, "notes_on_the_results": {"notes": ["The relaxed crystal is itself among the listed phases, one from Alexandria.", "No moments survive from a start with parallel spins."]}, "run_times": {"relaxation_and_ground_state": ["The learned potential PET-MAD, first guess at the structure, which DFT may not use (8 atoms): 21 s on 4 vCPUs (AMD EPYC).", "r²SCAN single point, 4 runs (8 atoms): from 4 s (9×9×9 k-mesh) to 5 s (7×7×7 k-mesh, spin-polarised, light settings) on 4 vCPUs (AMD EPYC), summing to 18 s.", "r²SCAN relaxation (8 atoms, 7×7×7 k-mesh, 4 steps): 5 s on 4 vCPUs (AMD EPYC).", "r²SCAN single point with band energies (8 atoms, 7×7×7 k-mesh, bands at 72 k-points): 6 s on 4 vCPUs (AMD EPYC).", "Together these used 3.3 vCPU-minutes."]}}